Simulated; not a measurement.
{"formula": "BaLaBiO4", "space_group": "Imma", "property": "relaxed structure and formation energy", "method": {"name": "r²SCAN", "program": "dft", "known_error": "On oxides and halides in our tests, it missed measured formation enthalpies by 0.07 eV per atom and volumes by 1% on average. Its competing phases and elements may have used any of our builds. Put on one zero, their energies agreed within 0.13 meV per atom in nine of ten, but about one magnetic run in fifty ended in another state."}, "notes": ["A learned potential took the relaxation's first steps, and DFT finished it. No distortion of lower symmetry was looked for, except any that an order of spins or orbitals brings, so the crystal may be unstable against one.", "The values with spin–orbit coupling rest on a further run, with no atom moved. All the others leave it out. In our tests on four compounds of Pb, formation energies lay 0.12 eV per atom below measured enthalpies on average without the coupling, and 0.03 below with it.", "The hull is built from a list of measured and predicted phases of these elements, in the same method. Most of those were relaxed by a learned potential and then loosely by DFT, which in a few left the potential's cell as it was.", "Without spin–orbit coupling, which lowers free atoms of Tl, Pb, Bi and Po, the cohesive energy is too high.", "A label such as O1 counts that element's sites, in the structure's order.", "The formation energy is relative to bcc Ba, double hcp La, rhombohedral Bi and O₂ molecules.", "Our list of phases has no other structure of this formula, so none was compared.", "With spin–orbit coupling a gap in r²SCAN is usually too narrow, so it needn't be nearer the real one than the gap without."], "structure": {"cell": {"a": 7.265, "b": 7.474, "c": 10.318}, "sites": [["Ba", "4e", 0, 0.25, 0.6239], ["La", "4a", 0, 0, 0], ["Bi", "4c", 0.25, 0.25, 0.25], ["O", "8h", 0, 0.035, 0.2354], ["O", "8i", 0.2142, 0.25, 0.018]], "relaxed_in": "r²SCAN", "before_relaxation": {"source": "a calculated one from the Alexandria database", "space_group": "Imma", "cell": {"a": 7.32, "b": 7.511, "c": 10.4}, "sites": [["Ba", "4e", 0, 0.25, 0.6238], ["La", "4a", 0, 0, 0], ["Bi", "4c", 0.25, 0.25, 0.25], ["O", "8h", 0, 0.0342, 0.2342], ["O", "8i", 0.2128, 0.25, 0.0177]]}}, "values": {"formation_energy_eV_per_atom": -2.548, "energy_above_hull_meV_per_atom": 111, "cohesive_energy_eV_per_atom": 5.35, "band_gap_eV": 2.41, "gap_is_direct": false, "least_direct_gap_eV": 2.74, "density_g_per_cm3": 6.51, "volume_Å3_per_atom": 20.01, "magnetic_order": "none", "formation_energy_with_spin_orbit_eV_per_atom": -2.479, "band_gap_with_spin_orbit_eV": 2.09, "least_direct_gap_with_spin_orbit_eV": 2.37, "dimensions_of_bonding": 3, "is_polar": false, "nearest_neighbours_Å": {"Bi–O": 2.41, "La–O": 2.44, "Ba–O": 2.54}, "neighbours": {"Ba": "4 O (2 at 2.54 and 2 at 2.58 Å) [BaO₄ tetrahedron]", "La": "6 O at 2.44 Å [LaO₆ octahedron, angles 79 to 101°]", "Bi": "6 O (2 at 2.41 and 4 at 2.43 Å) [BiO₆ octahedron, angles 82 to 98°]", "O1": "2 Bi at 2.43 Å, 1 La at 2.44 Å and 1 Ba at 2.58 Å", "O2": "1 Bi at 2.41 Å, 2 La at 2.44 Å and 1 Ba at 2.54 Å"}, "shortest_distances_of_other_pairs_Å": {"Bi–Bi": 3.63, "La–Bi": 3.67, "La–La": 3.74}, "lowest_mixture_of_other_formulas": [{"formula": "Ba2Bi2O5", "space_group": "P2_1/c", "share_of_atoms": 0.643, "formation_energy_eV_per_atom": -2.091, "structure_is_from": "the Materials Project"}, {"formula": "La2O3", "space_group": "P-3m1", "share_of_atoms": 0.357, "formation_energy_eV_per_atom": -3.683, "structure_is_from": "the Materials Project"}], "energy_above_that_mixture_meV_per_atom": 111}, "notes_on_the_results": {"notes": ["Through its 4 O, Ba shares corners with 6 La and 6 Bi. Through its 6 O, La shares edges with 2 La and 4 Bi, and corners with 6 Ba. Through its 6 O, Bi shares edges with 4 La and 2 Bi, and corners with 6 Ba.", "No moments survive from a start with parallel spins.", "The band gap is indirect, from the zone-boundary point k = (0.5, 0, 0.5) to the zone-boundary point k = (0, 0.5, 0.5). The least direct gap lies at the zone-boundary point k = (0, 0.5, 0.5). Here k is in the reciprocal axes of the conventional cell.", "Without spin–orbit coupling, a wide gap in r²SCAN of an oxide of Bi is typically within about 10% of the measured edge of absorption."]}, "run_times": {"relaxation_and_ground_state": ["The learned potential PET-MAD, first guess at the structure, which DFT may not use (14 atoms): 15 s on 4 vCPUs (AMD EPYC).", "r²SCAN single point, 3 runs (14 atoms): from 8 s (3×3×3 k-mesh) to 18 s (5×5×5 k-mesh) on 4 vCPUs (AMD EPYC), summing to 41 s.", "r²SCAN relaxation (14 atoms, 45 k-points, 5 steps): 18 s on 4 vCPUs (AMD EPYC).", "r²SCAN single point with band energies (14 atoms, 45 k-points, bands at 56 k-points): 10 s on 16 vCPUs (AMD EPYC).", "r²SCAN single point with band energies (14 atoms, 45 k-points, bands at 38 k-points): 28 s on 4 vCPUs (AMD EPYC).", "r²SCAN+SOC single point with band energies, 2 runs (14 atoms, 3×3×3 k-mesh): 12 s (bands at 10 k-points) and 15 s (with a search for the band edges over many further k-points) on 16 vCPUs (AMD EPYC).", "Together these used 17 vCPU-minutes."]}}